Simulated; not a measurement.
{"formula": "BaZnSn", "space_group": "P6_3/mmc", "property": "surface energy and work function", "of": {"face": "(1 0 -1 2)", "termination": "ZnSn, with 2 Ba at 0.52 Å beneath it as cut"}, "method": {"name": "r²SCAN on a slab", "program": "dft", "known_error": "In our r²SCAN tests, work functions were 0.2 eV too low on average and up to 0.7 (37 faces of 16 crystals), and five elements' mean surface energies within 21% of measurement; compounds' are untested."}, "notes": ["The surface stress is rough: in our test on one face of a metal, it went from 0.8 to 1.9 N/m with the mesh and the thickness.", "The cut breaks 9.9 Ba–Sn (3.68 Å), 9.9 Ba–Zn (3.68 Å) and 3.3 Zn–Sn (2.71 Å) bonds per nm², for the two new faces together.", "The slab is bare and stoichiometric. A learned potential (PET-OMat) chose its cut and starting positions, from which r²SCAN relaxed it. A reconstruction may have been missed, and no other thickness was tried.", "The values leave out spin–orbit coupling."], "structure": {"cell": {"a": 4.692, "c": 9.977}, "sites": [["Ba", "2a", 0, 0, 0], ["Zn", "2c", "1/3", "2/3", 0.25], ["Sn", "2d", "1/3", "2/3", 0.75]], "relaxed_in": "r²SCAN", "starting_structure": "a measured one from the Crystallography Open Database", "slab": {"atoms": 30, "thickness_A": 15.8, "surface_cell": {"a": 4.69, "b": 12.87, "gamma": 90.0}}}, "values": {"surface_energy_J_per_m2": 0.67, "work_function_eV": 3.3, "tensile_surface_stress_averaged_over_directions_N_per_m": 0.3, "outer_atoms_move_out_from_slab_middle_A": {"Zn": -0.39, "Sn": -0.12}}, "ground_state": {"method": "r²SCAN", "program": "dft", "energy_above_hull_meV_per_atom": 0, "magnetic_order": "none"}, "run_times": {"this_property": ["The learned potential PET-OMat, first guess at the structure, which DFT may not use (6 atoms): 10 s on 4 vCPUs (AMD EPYC).", "The learned potential PET-OMat, screening and relaxations of candidate slabs, 3 runs (at most 112 atoms): from 26 s (1 face) to 4.2 min (13 faces) on 16 vCPUs (AMD EPYC), summing to 5.3 min.", "r²SCAN relaxation in a fixed cell, 4 runs (cell with vacuum): from 38 s (24 atoms, 40 k-points, 5 steps) to 67 s (24 atoms, 32 k-points, 6 steps) on 16 vCPUs (AMD EPYC), summing to 3.3 min.", "r²SCAN single point, 5 runs: from 22 s (12 atoms, 588 k-points) to 81 s (24 atoms, 72 k-points, cell with vacuum) on 16 vCPUs (AMD EPYC), summing to 4.2 min.", "r²SCAN single point, 2 runs (6 atoms): 64 s (1,152 k-points) and 95 s (1,260 k-points) on 4 vCPUs (AMD EPYC).", "Together these used 3.6 vCPU-hours.", "These runs were for 4 cuts of its faces together."]}}